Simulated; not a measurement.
{"formula": "RbCe2S4", "space_group": "Pnma", "property": "electric field gradients and quadrupole couplings", "method": {"name": "r²SCAN+rVV10", "program": "dft", "known_error": "In our tests on 74 crystals, none a known magnet or with a U, 83 quadrupole couplings lay typically 10% from the measured ones, but small ones can be far off, and in four salts with nearly degenerate d orbitals Fe's Mössbauer splittings were mostly 1.6 to 3 times too large."}, "notes": ["The gradients are for atoms at rest. Vzz is the tensor's principal value of largest size. A coupling is the size of eQVzz/h, for the isotope's tabulated quadrupole moment Q (Stone, IAEA, INDC(NDS)-0833, 2021). A site's number counts its element's sites in the structure's order.", "Spin–orbit coupling is left out, which can move the gradients at and beside Ce. In our tests it moved some heavy elements' by next to nothing, and Bi's in Bi₂Se₃ by over half.", "The gradients are those of the magnetic state, whose order, uneven filling of the orbitals or slight distortion can give a site a gradient or an asymmetry that the structure's symmetry forbids. Where it makes a site's atoms differ, the largest is given. An NQR line leaves out the hyperfine field of that order, which would split it.", "The remaining notes are on the crystal's structure and ground state.", "r²SCAN leaves the 4f electron of trivalent Ce at the Fermi level, which can make an insulator a metal. A partly filled 4f shell has several states in r²SCAN, and a calculation can end in one that is up to 0.1 eV per atom above the lowest.", "r²SCAN+rVV10 can give a metal moments that are too large, or that the real one lacks, and can choose the wrong order."], "caution": "Some of these results are doubtful; see the notes after them.", "values": {"sites": {"Rb": {"Vzz_1e21_V_per_m2": -2.02, "asymmetry": 0.75, "Vzz_axis": "at 49° to its shortest bond (to S)", "isotope": "87Rb", "quadrupole_coupling_size_MHz": 6.52, "highest_NQR_line_MHz": 3.55}, "Ce1": {"Vzz_1e21_V_per_m2": null}, "Ce2": {"Vzz_1e21_V_per_m2": null}, "S1": {"Vzz_1e21_V_per_m2": null}, "S2": {"Vzz_1e21_V_per_m2": null}, "S3": {"Vzz_1e21_V_per_m2": null}, "S4": {"Vzz_1e21_V_per_m2": null}}}, "structure": {"cell": {"a": 12.524, "b": 4.173, "c": 14.846}, "sites": [["Rb", "4c", 0.2451, 0.25, 0.1587], ["Ce", "4c", 0.0718, 0.25, 0.3915], ["Ce", "4c", 0.0768, 0.25, 0.8953], ["S", "4c", 0.0712, 0.25, 0.5766], ["S", "4c", 0.2908, 0.25, 0.8425], ["S", "4c", 0.381, 0.25, 0.5146], ["S", "4c", 0.4815, 0.25, 0.2833]], "relaxed_in": "r²SCAN+rVV10", "starting_structure": "a guess, made by putting other elements into another crystal's structure, and relaxing or resizing it with learned potentials"}, "ground_state": {"method": "r²SCAN+rVV10", "program": "dft", "energy_above_hull_meV_per_atom": 14, "magnetic_order": "ferrimagnetic", "kind_of_order_is_decided_in_this_method": false}, "notes_on_the_results": {"notes": ["In 10²¹ V/m², Vzz comes out as +7.1 (asymmetry 0.34) at Ce1 and −4.72 (asymmetry 0.42) at Ce2. That isn't given as a value, since the f shell may be partly filled, and this calculation can't be relied on for which of its orbitals are filled.", "In 10²¹ V/m², Vzz comes out as −0.78 (asymmetry 0.29) at S1, +0.33 (asymmetry 0.54) at S2, +0.27 (asymmetry 0.76) at S3 and +0.74 (asymmetry 0.89) at S4. That isn't given as a value, since it changes much with the k-points.", "Where the asymmetry is near 1, Vzz's sign and axis say little.", "The remaining notes are on the crystal's structure and ground state.", "The magnetic order is undecided, since the lowest states are too close to rank with confidence.", "The ground state's Fermi level lies less than 0.1 eV above a gap of about 1.0 eV, with 4 electrons between them for every 28 atoms, and less than 0.1 eV below a gap of about 0.6 eV, with 4 holes between them for every 28 atoms."]}, "run_times": {"this_property": ["r²SCAN+rVV10 single point with electric field gradients, with its SCF unconverged (28 atoms, 132 k-points, spin-polarised): 15 min on 16 vCPUs (Intel Xeon).", "r²SCAN+rVV10 single point with electric field gradients, 2 runs (28 atoms, spin-polarised): 8.2 min (132 k-points) and 17 min (84 k-points) on 16 vCPUs (Intel Xeon).", "Together these used 11 vCPU-hours."]}}